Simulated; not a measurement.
{"formula": "Zr3N4", "space_group": "R-3m", "property": "elastic stiffness", "method": {"name": "r²SCAN, from the stresses under strains of about 1% with the atoms relaxed, at 0 K", "program": "dft", "known_error": "In our tests of r²SCAN on semiconductors and insulators without moments, the bulk modulus was typically 6% from the measured one (167 crystals), and the shear modulus 4%, mostly too high (57)."}, "notes": ["The constants are the independent ones, in Voigt's notation, with x along a and y in the plane of a and b.", "The first three moduli are a polycrystal's, as Hill's means of Reuss's and Voigt's bounds, and they give the sound speeds and the Debye temperature. The hydrostatic bulk modulus is a single crystal's, in the limit of zero pressure. The minimum conductivity is Cahill's estimate of what vibrations alone would carry in the same solid fully disordered, at high temperature, and isn't the crystal's.", "An elastically stable crystal can still have unstable vibrations.", "The remaining notes are on the crystal's structure and ground state.", "The gap in r²SCAN is typically 20 to 30% too narrow, by our tests."], "caution": "Some of these results are doubtful; see the notes after them.", "values": {"bulk_modulus_GPa": 214, "shear_modulus_GPa": 77.3, "young_modulus_GPa": 207, "poisson_ratio": 0.34, "elastically_stable": true, "elastic_constants_GPa": {"C11": 393, "C12": 198, "C13": 129, "C33": 280, "C44": 107, "C14": 75.5}, "density_g_per_cm3": 6.35, "hydrostatic_bulk_modulus_GPa": 208, "bulk_modulus_bounds_GPa": [208, 220], "shear_modulus_bounds_GPa": [51.8, 103], "universal_anisotropy_index": 5.0, "bulk_over_shear_modulus": 2.77, "young_moduli_along_x_y_z_GPa": [149, 149, 224], "linear_compressibilities_along_x_y_z_per_TPa": [1.14, 1.14, 2.52], "longitudinal_sound_speed_km_per_s": 7.07, "transverse_sound_speed_km_per_s": 3.49, "mean_sound_speed_km_per_s": 3.92, "debye_temperature_K": 505, "minimum_lattice_thermal_conductivity_W_per_m_K": 1.5}, "measured": ["Measured on Zr3N4 (Pnma): Young's modulus 171.5 GPa (film, mean of five paired hardness and modulus readings).", "Measured on Zr3N4 (cubic, I-43d): bulk modulus 224 GPa.", "Measured on Zr3N4 (cubic (c-Zr3N4), I-43d): bulk modulus 219 GPa.", "Measured on Zr3N4 (phase not stated): density 5.9 g/cm³.", "Measured on Zr3N4 (cubic (c-Zr3N4), I-43d): density 7.15 g/cm³."], "structure": {"cell": {"a": 3.432, "c": 25.365}, "sites": [["Zr", "3a", 0, 0, 0], ["Zr", "6c", 0, 0, 0.222], ["N", "6c", 0, 0, 0.1321], ["N", "6c", 0, 0, 0.3782]], "relaxed_in": "r²SCAN", "starting_structure": "a calculated one from the Materials Project"}, "ground_state": {"method": "r²SCAN", "program": "dft", "energy_above_hull_meV_per_atom": 51, "magnetic_order": "none"}, "notes_on_the_results": {"notes": ["The crystal is so anisotropic that its polycrystal's shear modulus, and what follows from that, is only a rough guide.", "The remaining notes are on the crystal's structure and ground state.", "The crystal lies 51 meV per atom above another structure of this formula, one from the Materials Project in space group Pnma."]}, "run_times": {"this_property": ["r²SCAN relaxation in a fixed cell for the elastic constants, 4 runs (7 atoms, 338 k-points): from 8 s (4 steps) to 10 s (5 steps) on 16 vCPUs (AMD EPYC), summing to 37 s."]}}